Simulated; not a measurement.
{"material": "P6₃/mmc Zr(0001) on Pm-3m NiAl(110)", "family": "joints between two conductors", "design": {"substrate": "NiAl", "film": "Zr", "fit": 1}, "method": "One abrupt interface between two stoichiometric slabs in vacuum, at 0 K, with the film strained to the substrate. Indices are on the axes of each space group's standard setting. Each crystal was relaxed beforehand in r²SCAN+rVV10 in VASP. The learned potential PET-MAD ranked its faces and endings, and with D3 chose the arrangement, and but for magnetic metals and some other magnets set the film's thinning and inner displacements and each slab's far face, which DFT holds as they are. r²SCAN+rVV10 in our DFT code (PAW, 480 eV, dipole correction) relaxed up to 6 Å on each side of the interface, and the same atoms of each slab alone, for up to three pairs of endings. The values are those of the pair with the highest work of separation less the cost of its two cuts, which is the potential's less what the bare slabs gain in DFT.", "check_against_measurements": {"summary": "The works were compared with published values for 30 pairs. The 6 pairs of solid elements, whose values rest on estimated surface energies, were 0.27 J/m² off (root mean square), but the 24 of a metal on a carbide, nitride or boride, mostly measured as liquid drops and then raised by 28% (the median by which the solid metals' calculated surface energies exceed their liquids' measured surface tensions), were 1.3 J/m² too high on average, and their differences hardly beat predicting none (1.15 against 1.26 J/m²). The work functions of 41 faces, nearly all of elements, were 0.31 eV off, and 0.11 eV too low on average. Works between other compounds, and the distance, are unchecked. About a fifth of the library was added after this comparison: most of its magnets, ordered alloys and semimetals, every crystal of over 24 atoms, and those with Pr, Nd or a noble gas.", "properties": {"work of separation": {"bar": "missed, with an error in a change of 1.18 J/m², against a bar of 0.45 and 1.44 for predicting no change", "least_change_taken_as_resolved": "1.45 J/m²"}, "contact potential": {"bar": "missed, with an error in a change of 0.41 eV, against a bar of 0.30 and 0.82 for predicting no change", "least_change_taken_as_resolved": "0.45 eV"}}}, "warnings": ["Nothing tests how far the two crystals would react in time, or whether this interface could be grown. Other faces, endings or oxygen contents can give very different values."], "substrate": {"formula": "NiAl", "space_group": "Pm-3m", "lattice_lengths_A": [2.857, 2.857, 2.857], "face": "(110)", "cells_in_the_ending": 1, "outer_planes_before_relaxing": "NiAl, NiAl at 2.0 Å", "on_the_relaxed_bare_face": "each element's outermost atom lies at a depth of 0.0 Å for Al and 0.2 Å for Ni", "bare_work_function_eV": 4.87}, "film": {"formula": "Zr", "space_group": "P6_3/mmc", "lattice_lengths_A": [3.236, 3.236, 5.14], "face": "(0001)", "cells_in_the_ending": 1, "outer_planes_before_relaxing": "Zr, Zr at 2.6 Å", "note": "The lattice lengths are the unstrained crystal's, and the bare levels the strained film's.", "bare_work_function_eV": 4.38}, "fit": "5 cells of Zr(0001) on 4 of NiAl(110), with [1-100] along [001], in 46.2 Å² and 73 atoms; the film is strained by +1.9% and −0.1% in the plane and −0.6% along its normal", "values": {"work_of_separation_J_per_m2": 3.71, "shortest_distance_across_A": 2.51, "contact_potential_eV": -0.49}, "standard_errors": {}, "definitions": {"work_of_separation_J_per_m2": "The energy to part the interface into two relaxed slabs, with the film still strained.", "shortest_distance_across_A": "The shortest distance between an atom of the substrate and one of the film.", "contact_potential_eV": "The film's work function less the substrate's, on the bare faces that join."}, "search": ["the learned potential PET-MAD, with D3's dispersion, relaxed 32 placings, and has a work of separation of 3.81 J/m² for this one", "NiAl ends, before relaxing and in one cell of its face, in NiAl, NiAl at 2.0 Å", "Zr ends, before relaxing and in one cell of its face, in Zr, Zr at 2.6 Å"], "other_endings": [], "bonding": "shortest distance across 2.51 Å (Zr–Ni, the film's atom first); contacts within 1.17 times their covalent radii and 0.7 Å of both atoms' shortest: Zr–Ni 10.8 per nm² at 2.51–2.93 Å, Zr–Al 17.3 per nm² at 2.90–3.04 Å", "structure": {"cell_A": [[-5.714, 0.0, 0.0], [-2.857, -8.082, 0.0], [0.0, 0.0, 35.84]], "symbols": "Ni Al Ni Al Ni Al Ni Al Ni Al Ni Al Ni Al Ni Al Ni Al Ni Al Ni Al Ni Al Ni Al Ni Al Ni Al Ni Al Ni Al Ni Al Ni Al Ni Al Ni Al Ni Al Ni Al Ni Al Zr Zr Zr Zr Zr Zr Zr Zr Zr Zr Zr Zr Zr Zr Zr Zr Zr Zr Zr Zr Zr Zr Zr Zr Zr", "substrate_atoms": 48, "positions_from_the_learned_potential_A": [[-5.71, -2.02, 6.74], [-4.29, -4.04, 6.6], [-5.72, -4.04, 8.72], [-4.29, -2.02, 8.66], [-5.71, -2.02, 10.68], [-4.29, -4.04, 10.69], [-5.71, -4.05, 12.72], [-4.29, -2.02, 12.7], [-5.71, -2.03, 14.73], [-4.28, -4.04, 14.74], [-5.71, -3.92, 16.72], [-4.25, -1.99, 16.77], [-2.86, -2.02, 6.74], [-1.43, -4.04, 6.6], [-2.86, -4.04, 8.72], [-1.43, -2.02, 8.66], [-2.86, -2.02, 10.68], [-1.43, -4.04, 10.69], [-2.86, -4.03, 12.72], [-1.42, -2.02, 12.7], [-2.86, -2.02, 14.69], [-1.43, -4.04, 14.74], [-2.85, -4.15, 16.75], [-1.48, -2.0, 16.76], [-5.71, -6.06, 6.74], [-4.29, -8.08, 6.6], [-2.86, -0.0, 8.72], [-4.29, -6.06, 8.66], [-5.71, -6.06, 10.68], [-1.43, -0.0, 10.69], [-5.71, -8.08, 12.69], [-4.28, -6.06, 12.7], [-5.71, -6.06, 14.69], [-4.23, -8.08, 14.67], [-2.85, -0.0, 16.42], [-4.34, -6.08, 16.77], [-2.86, -6.06, 6.74], [-7.14, -8.08, 6.6], [-0.0, -0.0, 8.72], [-7.14, -6.06, 8.66], [-2.86, -6.06, 10.68], [-4.29, -0.0, 10.69], [-8.57, -8.08, 12.69], [-7.15, -6.06, 12.7], [-2.86, -6.05, 14.73], [-7.2, -8.08, 14.67], [-8.57, -8.07, 16.85], [-7.1, -6.09, 16.77], [-5.73, -1.58, 29.24], [-3.84, -8.04, 26.83], [-5.7, -1.57, 24.23], [-3.9, -8.04, 21.67], [-5.76, -1.59, 19.24], [-2.87, -3.2, 29.24], [-3.84, -1.58, 26.83], [-2.85, -3.18, 24.23], [-3.83, -1.54, 21.66], [-2.89, -3.18, 19.16], [-2.87, -6.43, 29.24], [-3.84, -4.81, 26.83], [-2.85, -6.42, 24.23], [-3.86, -4.78, 21.7], [-2.9, -6.41, 19.25], [-5.73, -4.81, 29.24], [-6.7, -3.19, 26.83], [-5.7, -4.8, 24.23], [-6.71, -3.23, 21.69], [-5.75, -4.83, 19.14], [-5.73, -8.05, 29.24], [-6.7, -6.42, 26.83], [-5.7, -8.03, 24.23], [-6.68, -6.46, 21.66], [-5.74, -8.04, 18.94]], "relaxed_positions_A": [[-5.71, -2.02, 6.74], [-4.29, -4.04, 6.6], [-5.72, -4.04, 8.72], [-4.29, -2.02, 8.66], [-5.71, -2.02, 10.68], [-4.29, -4.04, 10.69], [-5.72, -4.05, 12.73], [-4.29, -2.02, 12.72], [-5.72, -2.02, 14.77], [-4.29, -4.04, 14.77], [-5.72, -3.92, 16.78], [-4.24, -2.0, 16.81], [-2.86, -2.02, 6.74], [-1.43, -4.04, 6.6], [-2.86, -4.04, 8.72], [-1.43, -2.02, 8.66], [-2.86, -2.02, 10.68], [-1.43, -4.04, 10.69], [-2.86, -4.03, 12.73], [-1.43, -2.02, 12.72], [-2.86, -2.03, 14.74], [-1.43, -4.04, 14.77], [-2.86, -4.15, 16.8], [-1.47, -1.99, 16.81], [-5.71, -6.06, 6.74], [-4.29, -8.08, 6.6], [-2.86, -0.0, 8.72], [-4.29, -6.06, 8.66], [-5.71, -6.06, 10.68], [-1.43, 0.0, 10.69], [-5.72, -8.08, 12.7], [-4.28, -6.06, 12.72], [-5.72, -6.05, 14.75], [-4.24, -8.08, 14.72], [-2.87, -0.0, 16.51], [-4.33, -6.08, 16.82], [-2.86, -6.06, 6.74], [-7.14, -8.08, 6.6], [-0.0, -0.0, 8.72], [-7.14, -6.06, 8.66], [-2.86, -6.06, 10.68], [-4.29, 0.0, 10.69], [-8.57, -8.08, 12.71], [-7.15, -6.06, 12.72], [-2.86, -6.06, 14.77], [-7.19, -8.08, 14.71], [-8.56, -8.07, 16.87], [-7.1, -6.07, 16.82], [-5.72, -1.6, 29.29], [-3.84, -8.06, 26.87], [-5.7, -1.59, 24.27], [-3.92, -8.05, 21.72], [-5.72, -1.58, 19.29], [-2.87, -3.21, 29.29], [-3.84, -1.59, 26.87], [-2.84, -3.2, 24.27], [-3.83, -1.55, 21.69], [-2.82, -3.22, 19.19], [-2.87, -6.45, 29.29], [-3.84, -4.83, 26.87], [-2.84, -6.44, 24.27], [-3.88, -4.77, 21.74], [-2.88, -6.43, 19.3], [-5.72, -4.83, 29.29], [-6.7, -3.21, 26.87], [-5.7, -4.82, 24.27], [-6.73, -3.24, 21.74], [-5.67, -4.8, 19.18], [-5.72, -8.06, 29.29], [-6.7, -6.44, 26.87], [-5.7, -8.05, 24.27], [-6.68, -6.46, 21.69], [-5.68, -8.05, 19.03]], "largest_force_eV_per_A": 0.017}, "run_times": ["structure search with the learned potential PET-MAD and D3 (73 atoms): 122 s on 16 vCPUs (AMD EPYC).", "r²SCAN+rVV10 relaxation of a slab in our DFT code, 2 runs (48 to 73 atoms): 36 to 176 s each on 16 vCPUs (AMD EPYC, Intel Xeon).", "r²SCAN+rVV10 single point of a slab in our DFT code, 2 runs (48 to 73 atoms): 18 to 128 s each on 16 vCPUs (AMD EPYC).", "r²SCAN+rVV10 relaxation of a slab in our DFT code (25 atoms): 69 s on 16 vCPUs (Intel Xeon).", "r²SCAN+rVV10 single point of a slab in our DFT code (25 atoms): 55 s on 16 vCPUs (AMD EPYC)."]}